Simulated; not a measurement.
{"formula": "La2NiIr4Si3", "space_group": "P-4m2", "property": "Bader charges", "method": {"name": "r²SCAN, with Bader's analysis of the density", "program": "our DFT code", "known_error": "In our tests on over 100 crystals, our DFT code's and VASP's mean charges of an element differed by 0.01 e in the median, and by about 0.3 e at most, in perchlorates, where our DFT code's match a calculation with all the electrons."}, "notes": ["Sites are numbered by element in the order of the structure's list, and are given only where an element's atoms differ by 0.05 e or more.", "A Bader charge is not an oxidation state: in a salt it's usually smaller, and in an alloy it also counts how the atoms share the space.", "Our own script averages the atoms' charges, and gives any maximum of the density on a bond between two like atoms of a non-metal or metalloid to those atoms.", "Electrons between the atoms, as in an electride, count as an atom's unless the density has a maximum there.", "The values leave out spin–orbit coupling.", "The remaining notes are on the crystal's structure and ground state.", "r²SCAN can give a metal moments that are too large, or that the real one lacks, and can choose the wrong order."], "caution": "The crystal's structure or ground state is in some doubt; see the notes after the results.", "structure": {"cell": {"a": 4.166, "c": 10.058}, "sites": [["La", "2g", 0, 0.5, 0.2428], ["Ni", "1a", 0, 0, 0], ["Ir", "1c", 0.5, 0.5, 0.5], ["Ir", "1d", 0, 0, 0.5], ["Ir", "2g", 0, 0.5, 0.869], ["Si", "1b", 0.5, 0.5, 0], ["Si", "2g", 0, 0.5, 0.6257]], "relaxed_in": "r²SCAN", "starting_structure": "a calculated one from the Alexandria database"}, "values": {"mean_charges_e": {"La": 1.62, "Ni": 0.08, "Ir": -1.47, "Si": 0.86}, "charges_of_unlike_sites_e": {"Ir1": -1.39, "Ir2": -1.39, "Ir3": -1.56, "Si1": 0.7, "Si2": 0.94}, "mean_basin_volumes_Å3": {"La": 19.2, "Ni": 12.1, "Ir": 22.3, "Si": 11.5}}, "ground_state": {"method": "r²SCAN", "program": "our DFT code", "energy_above_hull_meV_per_atom": 54, "magnetic_order": "antiferromagnetic", "kind_of_order_is_decided_in_this_method": false}, "notes_on_the_results": {"notes": ["The remaining notes are on the crystal's structure and ground state.", "The magnetic order is undecided, since the lowest states are too close to rank with confidence."]}, "run_times": {"this_property": ["Our DFT code, r²SCAN single point with Bader charges (20 atoms, 288 k-points, spin-polarised): 65 s on 16 vCPUs (AMD EPYC)."]}}